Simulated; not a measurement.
{"formula": "CaY5Se6", "space_group": "C2/m", "property": "plasma frequency and Fermi velocity", "method": {"name": "r²SCAN", "program": "The DFT code and BoltzTraP2 26.3.1", "known_error": "In our tests on 28 metals, its plasma frequencies missed the measured ones by 13% in the median and were mostly too high, most of all in the magnets Fe and FeSn, at 1.7 and 2.6 times the measured."}, "notes": ["BoltzTraP2 interpolated the bands from 4578 irreducible k-points. The sums over the Fermi surface are at 300 K, without spin–orbit coupling. The plasma frequency is Drude's, unscreened. All electrons are taken to have one mean free path λ, which isn't calculated. Correlations that make electrons heavier are left out."], "structure": {"cell": {"a": 7.053, "b": 12.279, "c": 7.084, "beta": 109.46}, "sites": [["Ca", "2a", 0, 0, 0], ["Y", "2d", 0, 0.5, 0.5], ["Y", "4g", 0, 0.3325, 0], ["Y", "4h", 0, 0.1656, 0.5], ["Se", "4i", 0.2507, 0, 0.752], ["Se", "8j", 0.2495, 0.3335, 0.7485]], "relaxed_in": "r²SCAN", "starting_structure": "a calculated one from the Alexandria database"}, "values": {"plasma_frequency_eV": 4.41, "rms_fermi_velocity_1e5_m_per_s": 6.48, "resistivity_times_mean_free_path_1e-16_ohm_m2": 17.7, "lowest_plasma_frequency_eV": 4.01, "highest_plasma_frequency_eV": 4.82, "resistivity_times_mean_free_path_along_best_axis_1e-16_ohm_m2": 15.3, "resistivity_times_mean_free_path_along_worst_axis_1e-16_ohm_m2": 20.5}, "ground_state": {"method": "r²SCAN", "program": "dft", "energy_above_hull_meV_per_atom": 10, "magnetic_order": "none"}, "notes_on_the_results": {"notes": ["The plasma frequency is 4.82 eV at 5° from [101], 4.38 along b and 4.01 at 5° from [10−1], with a root mean square of 4.41. On their own k-mesh, these sums have 0.43 states per eV and atom at the Fermi level.", "The resistivity times λ is 15.3 × 10⁻¹⁶ Ω m² at 3° from [101], 18.0 along b and 20.5 at 3° from [10−1], with a harmonic mean of 17.7."]}, "run_times": {"this_property": ["r²SCAN single point with band energies, 11 runs (12 atoms, 180 k-points): from 16 s (bands at 88 k-points) to 79 s (bands at 1,526 k-points) on 16 vCPUs (AMD EPYC), summing to 8.0 min.", "BoltzTraP2, band interpolation and Boltzmann transport, 4 runs (12 atoms, 6 bands): from 7 s (88 irreducible k-points) to 13 s (1,567 irreducible k-points) on 4 vCPUs (AMD EPYC), summing to 36 s.", "BoltzTraP2, band interpolation and Boltzmann transport (12 atoms, 6 bands, 4,578 irreducible k-points): 57 s on 32 vCPUs (AMD EPYC).", "Together these used 2.7 vCPU-hours."]}}